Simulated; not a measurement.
{"formula": "C12H30Cl2N2NiO6", "space_group": "P-1", "property": "orbital make-up of the electronic states", "method": {"name": "r²SCAN+rVV10, with Löwdin's projections of the states", "program": "our DFT code", "known_error": "In our tests on 61 crystals, our DFT code and VASP agreed within 0.05 eV on a centre and 1 point on a share nine times in ten, but another choice of orbitals often changes a share by 10 to 60% of itself, and typically moves a centre by 0.1 eV, or by 0.3 for an early metal's d and 0.7 for a metal's p."}, "notes": ["Our DFT code projects the states on free atoms' orbitals, made orthogonal by Löwdin's method, and our own script averages over energy, so counts and shares are approximate.", "A shell's centre is the mean energy of the middle 80% of its filled states, over all its element's atoms, and its marks are the means around their 10% and 90% points. Its count includes its share of the bonds, so a formally empty shell has one too.", "Energies are from the valence-band top, and states are counted down to −12 eV. A shell may have gaps between its marks, so its centre is a mean and needn't be a level. Weight in a distant band can pull a mark far out, and the centre too.", "The shares of the highest filled and the lowest empty state are means over any states that are degenerate with them. Those within 0.3 eV can differ, since a flatter band nearby can outweigh that state.", "The rest of the states lies in shells that aren't named, such as most elements' outer s, or in no orbital, as between the atoms. Most metals' empty p shells aren't projected on, so their neighbours' counts and shares take in part of that weight.", "The remaining notes are on the crystal's structure and ground state.", "Without a U, the gap in r²SCAN+rVV10 of a compound with moments on an open d shell can be several times too narrow.", "r²SCAN+rVV10 can choose the wrong magnetic order, or give one to a crystal that really has none."], "caution": "Some of these results are doubtful; see the notes after them.", "structure": {"cell": {"a": 7.228, "b": 7.325, "c": 8.862, "alpha": 110.07, "beta": 102.71, "gamma": 96.44}, "sites": [["N", "2i", 0.086, 0.929, 0.2114], ["H", "2i", 0.0533, 0.9095, 0.6153], ["H", "2i", 0.0488, 0.3677, 0.9229], ["H", "2i", 0.053, 0.2836, 0.711], ["H", "2i", 0.1289, 0.7081, 0.8106], ["H", "2i", 0.1096, 0.42, 0.4292], ["H", "2i", 0.196, 0.1128, 0.4706], ["H", "2i", 0.2343, 0.5987, 0.2568], ["H", "2i", 0.2753, 0.3248, 0.3181], ["H", "2i", 0.2913, 0.7976, 0.0985], ["H", "2i", 0.303, 0.0967, 0.7632], ["H", "2i", 0.3295, 0.7501, 0.5483], ["H", "2i", 0.3745, 0.3375, 0.9226], ["H", "2i", 0.3888, 0.1822, 0.0867], ["H", "2i", 0.3873, 1.0156, 0.2796], ["H", "2i", 0.4767, 0.7297, 0.3314], ["Ni", "1a", 0, 0, 0], ["C", "2i", 0.0671, 0.2427, 0.8202], ["C", "2i", 0.0877, 0.1053, 0.3601], ["C", "2i", 0.1279, 0.2935, 0.3277], ["C", "2i", 0.2664, 0.1991, 0.87], ["C", "2i", 0.28, 0.8765, 0.2247], ["C", "2i", 0.3267, 0.7472, 0.3239], ["O", "2i", 0.0002, 0.7258, 0.829], ["O", "2i", 0.2719, 0.1106, -0.0078], ["O", "2i", 0.3004, 0.835, 0.4857], ["Cl", "2i", 0.3684, 0.6297, 0.7444]], "relaxed_in": "r²SCAN+rVV10", "starting_structure": "a measured one from the Crystallography Open Database"}, "values": {"filled_shells": {"N 2p": {"electrons_per_atom": 3.5, "centre_eV": -5.31, "lower_mark_eV": -10.4, "upper_mark_eV": -1.2}, "H 1s": {"electrons_per_atom": 0.6, "centre_eV": -5.98, "lower_mark_eV": -10.5, "upper_mark_eV": -2.6}, "Ni 3d": {"electrons_per_atom": 8.3, "centre_eV": -1.67, "lower_mark_eV": -4.4, "upper_mark_eV": -0.6}, "C 2p": {"electrons_per_atom": 2.8, "centre_eV": -5.9, "lower_mark_eV": -9.1, "upper_mark_eV": -3.0}, "O 2p": {"electrons_per_atom": 4.7, "centre_eV": -4.95, "lower_mark_eV": -9.1, "upper_mark_eV": -1.5}, "Cl 3p": {"electrons_per_atom": 5.6, "centre_eV": -1.92, "lower_mark_eV": -2.9, "upper_mark_eV": -1.5}}, "shares_within_0.3_eV_of_the_valence_band_top_percent": {"N 2p": 35, "Ni 3d": 34, "O 2p": 10, "C 2p": 7, "H 1s": 7, "Cl 3p": 1, "the rest": 7}, "shares_within_0.3_eV_of_the_conduction_band_bottom_percent": {"Ni 3d": 80, "O 2p": 7, "N 2p": 5, "H 1s": 2, "C 2p": 1, "the rest": 4}, "shares_of_the_highest_filled_state_percent": {"N 2p": 36, "Ni 3d": 33, "O 2p": 9, "C 2p": 7, "H 1s": 7, "Cl 3p": 1, "the rest": 7}, "shares_of_the_lowest_empty_state_percent": {"Ni 3d": 84, "O 2p": 9, "H 1s": 1, "C 2p": 1, "the rest": 4}, "other_spins_edge_below_the_valence_band_top_eV": 0.65, "other_spins_edge_above_the_conduction_band_bottom_eV": 2.0, "top_and_bottom_have_opposite_spins": true}, "ground_state": {"method": "r²SCAN+rVV10", "program": "our DFT code", "energy_above_hull_meV_per_atom": 157, "magnetic_order": "ferromagnetic", "kind_of_order_is_decided_in_this_method": false}, "notes_on_the_results": {"notes": ["What a shell has below the lowest energy that is counted, as in the 2s bands of N, O and F, is left out, so its count can be short. That limit may run through a band here, so the marks and centres of N 2p and H 1s may depend on it.", "The remaining notes are on the crystal's structure and ground state.", "Its volume ends 6% smaller than in the measured structure from which it began. The calculation leaves out thermal and zero-point expansion.", "The magnetic order is undecided, since the lowest states are too close to rank with confidence. The spins lie 7.2 Å or more apart and hardly couple, so they would be paramagnetic at all but the lowest temperatures."]}, "run_times": {"this_property": ["Our DFT code, r²SCAN+rVV10 single point with density of states (53 atoms, 4×4×4 k-mesh, 504-point k-mesh for the density of states, spin-polarised): 5.3 min on 16 vCPUs (Intel Xeon)."]}}